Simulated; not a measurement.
{"formula": "RhSbSe", "space_group": "P2_13", "property": "spin–orbit splittings at the band edges", "method": {"name": "r²SCAN with spin–orbit coupling", "program": "dft", "known_error": "In our tests on 11 semiconductors with no atom heavier than tellurium, r²SCAN's split-off energies were typically 5% under the measured ones (in Carrier and Wei, arXiv:cond-mat/0403409), while its gaps are usually too narrow, and its spin splittings have had only one test against measurement (Sakano et al., arXiv:1205.3005)."}, "notes": ["The bands, and so the gap, were made self-consistent with spin–orbit coupling, with no atom moved.", "Coordinates of k are in the reciprocal axes of the conventional cell."], "caution": "The crystal's structure or ground state is in some doubt; see the notes after the results.", "values": {"r²SCAN_gap_without_the_coupling_eV": 0.88, "r²SCAN_gap_with_the_coupling_eV": 0.83, "valence_top_at": "near k = (0.38, 0.35, 0)", "conduction_bottom_at": "near k = (0.15, 0, 0)", "valence_spin_splitting_meV": 72, "conduction_spin_splitting_meV": 17}, "structure": {"cell": {"a": 6.224}, "sites": [["Rh", "4a", 0.2539, 0.2539, 0.2539], ["Sb", "4a", 0.6271, 0.6271, 0.6271], ["Se", "4a", 0.8713, 0.8713, 0.8713]], "relaxed_in": "r²SCAN", "starting_structure": "a calculated one from the Materials Project"}, "ground_state": {"method": "r²SCAN", "program": "dft", "energy_above_hull_meV_per_atom": 0, "magnetic_order": "none"}, "notes_on_the_results": {"notes": ["Without the coupling, neither edge is a threefold level that lies clear of the other bands, so no split-off energy is given.", "Spins at the valence edge: the band's two branches lie 72 meV apart. The edge lies 0.198 Å⁻¹ from M, where time reversal makes them meet, and 343 meV higher than the band there. That is more than the splitting, so the edge has been moved by something else, and no linear coefficient describes it.", "Spins at the conduction edge: the band's two branches lie 17 meV apart. The edge lies 0.147 Å⁻¹ from Γ, where time reversal makes them meet, and 57 meV lower than the band there. That is more than the splitting, so the edge has been moved by something else, and no linear coefficient describes it.", "The remaining notes are on the crystal's structure and ground state.", "Without spin–orbit coupling, a narrow gap in r²SCAN of a compound of Sb, Te, Hg or Tl can be too wide as well as too narrow."]}, "run_times": {"this_property": ["r²SCAN+SOC single point with band energies (12 atoms, 54 k-points, with a search for the band edges over many further k-points): 35 s on 16 vCPUs (AMD EPYC)."]}}